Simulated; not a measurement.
{"formula": "LaCeO2S", "space_group": "P3m1", "property": "relaxed structure and formation energy", "method": {"name": "r²SCAN", "program": "dft", "known_error": "On oxides and halides in our tests, it missed measured formation enthalpies by 0.07 eV per atom and volumes by 1% on average. Its competing phases and elements may have used any of our builds. Put on one zero, their energies agreed within 0.13 meV per atom in nine of ten, but about one magnetic run in fifty ended in another state."}, "notes": ["A learned potential took the relaxation's first steps, and DFT finished it. No distortion of lower symmetry was looked for, except any that an order of spins or orbitals brings, so the crystal may be unstable against one.", "The hull is built from a list of measured and predicted phases of these elements, in the same method. Most of those were relaxed by a learned potential and then loosely by DFT, which in a few left the potential's cell as it was.", "A label such as O1 counts that element's sites, in the structure's order.", "Our list of phases has no other structure of this formula, so none was compared.", "r²SCAN leaves the 4f electron of trivalent Ce at the Fermi level, which can make an insulator a metal. A partly filled 4f shell has several states in r²SCAN, and a calculation can end in one that is up to 0.1 eV per atom above the lowest.", "Beside the open 4f shell of trivalent Ce, Eu or Yb, the gap in r²SCAN usually opens at the 4f levels, and was 4 to 8 times too narrow in our tests on five oxides.", "r²SCAN can choose the wrong magnetic order, or give one to a crystal that really has none.", "The moment on Ce is the spin alone, without the orbital moment, which opposes the spin and is usually larger."], "caution": "Some of these results are doubtful; see the notes after them.", "values": {"formation_energy_eV_per_atom": -3.422, "energy_above_hull_meV_per_atom": 1, "cohesive_energy_eV_per_atom": 6.73, "band_gap_eV": 0.54, "gap_is_direct": true, "least_direct_gap_eV": 0.54, "density_g_per_cm3": 5.86, "volume_Å3_per_atom": 19.45, "magnetic_order": "ferromagnetic", "kind_of_order_is_decided_in_this_method": false, "net_moment_μB_per_formula_unit": 1.0, "dimensions_of_bonding": 3, "is_polar": true, "nearest_neighbours_Å": {"Ce–O": 2.39, "La–O": 2.41, "Ce–S": 3.01}, "neighbours": {"La": "4 O (3 at 2.41 and 1 at 2.42 Å) and 3 S at 3.05 Å", "Ce": "4 O (1 at 2.39 and 3 at 2.41 Å) and 3 S at 3.01 Å", "O1": "3 Ce at 2.41 Å and 1 La at 2.42 Å", "O2": "1 Ce at 2.39 Å and 3 La at 2.41 Å", "S": "3 Ce at 3.01 Å and 3 La at 3.05 Å"}, "shortest_distances_of_other_pairs_Å": {"La–Ce": 3.82}, "lowest_mixture_of_other_formulas": [{"formula": "Ce2O2S", "space_group": "P-3m1", "share_of_atoms": 0.5, "formation_energy_eV_per_atom": -3.386, "structure_is_from": "the Materials Project"}, {"formula": "La2O2S", "space_group": "P-3m1", "share_of_atoms": 0.5, "formation_energy_eV_per_atom": -3.46, "structure_is_from": "the Materials Project"}], "energy_above_that_mixture_meV_per_atom": 1}, "structure": {"cell": {"a": 4.027, "c": 6.925}, "sites": [["La", "1a", 0, 0, 0], ["Ce", "1b", "1/3", "2/3", 0.4379], ["O", "1a", 0, 0, 0.3489], ["O", "1b", "1/3", "2/3", 0.0928], ["S", "1c", "2/3", "1/3", 0.7149]], "relaxed_in": "r²SCAN", "before_relaxation": {"source": "a calculated one from the Open Quantum Materials Database", "space_group": "P3m1", "cell": {"a": 4.036, "c": 6.921}, "sites": [["La", "1a", 0, 0, 0], ["Ce", "1b", "1/3", "2/3", 0.4426], ["O", "1a", 0, 0, 0.3496], ["O", "1b", "1/3", "2/3", 0.0911], ["S", "1c", "2/3", "1/3", 0.7208]]}}, "notes_on_the_results": {"notes": ["Through its 4 O and 3 S, La shares edges with 6 La and 6 Ce, and corners with 3 Ce. Through its 4 O and 3 S, Ce shares edges with 6 La and 6 Ce, and corners with 3 La.", "The formation energy is relative to double hcp La, fcc Ce, O₂ molecules and orthorhombic S₈.", "The relaxed crystal is itself among the listed phases, one from OQMD.", "The magnetic order is undecided, since an order that lay near or below parallel spins in rougher runs has no final run on this structure.", "The band gap is direct, at K. Both edges of the gap belong to the majority spin. The valence bands are as high at a point near k = (0.32, 0.32, 0.5), to within 0.01 eV. Here k is in the reciprocal axes of the conventional cell."]}, "run_times": {"relaxation_and_ground_state": ["The learned potential PET-MAD, first guess at the structure, which DFT may not use (5 atoms): 9 s on 4 vCPUs (AMD EPYC).", "r²SCAN single point, 10 runs (spin-polarised): from 24 s (5 atoms, 144 k-points, light settings) to 9.8 min (5 atoms, 405 k-points) on 4 vCPUs (Intel Xeon), summing to 21 min.", "r²SCAN single point, 4 runs (20 atoms, spin-polarised): from 2.5 min (48 k-points, light settings) to 18 min (96 k-points) on 16 vCPUs (Intel Xeon), summing to 27 min.", "r²SCAN relaxation (5 atoms, 243 k-points, spin-polarised, 9 steps): 3.1 min on 4 vCPUs (Intel Xeon).", "r²SCAN relaxation (20 atoms, 50 k-points, spin-polarised, 8 steps): 17 min on 16 vCPUs (Intel Xeon).", "r²SCAN relaxation (20 atoms, 96 k-points, spin-polarised, 4 steps): 14 min on 32 vCPUs (Intel Xeon).", "r²SCAN single point (5 atoms, 144 k-points, light settings): 6 s on 4 vCPUs (Intel Xeon).", "r²SCAN relaxation, with its SCF unconverged, 2 runs (20 atoms, spin-polarised): 3.5 min (50 k-points) and 8.8 min (96 k-points) on 16 vCPUs (Intel Xeon).", "r²SCAN single point with band energies (5 atoms, 405 k-points, bands at 359 k-points, spin-polarised): 3.5 min on 16 vCPUs (Intel Xeon).", "r²SCAN single point with band energies, 2 runs (5 atoms, 405 k-points, spin-polarised): 10 min (bands at 46 k-points) and 11 min (bands at 15 k-points) on 4 vCPUs (Intel Xeon).", "Together these used 26 vCPU-hours."]}}